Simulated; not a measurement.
{"formula": "CaPdZn2Si", "space_group": "Imm2", "property": "relaxed structure and formation energy", "method": {"name": "r²SCAN", "program": "dft", "known_error": "On alloys and other crystals with few anions or none in our tests, it missed measured formation enthalpies by 0.05 eV per atom and volumes by 1.5% on average. Its competing phases and elements may have used any of our builds. Put on one zero, their energies agreed within 0.13 meV per atom in nine of ten, but about one magnetic run in fifty ended in another state."}, "notes": ["A learned potential took the relaxation's first steps, and DFT finished it. No distortion of lower symmetry was looked for, except any that an order of spins or orbitals brings, so the crystal may be unstable against one.", "The hull is built from a list of measured and predicted phases of these elements, in the same method. Most of those were relaxed by a learned potential and then loosely by DFT, which in a few left the potential's cell as it was.", "In our tests the cohesive energies of 22 transition metals missed by 0.4 eV per atom on average, and a compound carries its elements' errors in proportion.", "The states at the Fermi level are averaged over about 0.1 eV.", "A label such as Zn1 counts that element's sites, in the structure's order.", "Our list of phases has no other structure of this formula, so none was compared."], "values": {"formation_energy_eV_per_atom": -0.503, "energy_above_hull_meV_per_atom": 60, "cohesive_energy_eV_per_atom": 3.26, "band_gap_eV": 0.0, "states_at_fermi_level_per_eV_per_atom": 0.46, "unenhanced_sommerfeld_coefficient_mJ_per_K2_per_mol_of_atoms": 1.08, "density_g_per_cm3": 5.64, "volume_Å3_per_atom": 17.96, "magnetic_order": "none", "dimensions_of_bonding": 3, "is_polar": true, "nearest_neighbours_Å": {"Pd–Si": 2.42, "Zn–Si": 2.43, "Ca–Zn": 3.18}, "neighbours": {"Ca": "8 Zn (4 at 3.18, 2 at 3.30 and 2 at 3.34 Å), 4 Si at 3.20 Å and 4 Pd (2 at 3.21 and 2 at 3.43 Å)", "Pd": "2 Si at 2.42 Å, 6 Zn (2 at 2.58 and 4 at 2.95 Å) and 4 Ca (2 at 3.21 and 2 at 3.43 Å)", "Zn1": "1 Si at 2.43 Å, 2 Zn at 2.53 Å, 2 Pd at 2.58 Å and 4 Ca at 3.18 Å", "Zn2": "2 Si at 2.46 Å, 2 Zn at 2.53 Å, 4 Pd at 2.95 Å and 4 Ca (2 at 3.30 and 2 at 3.34 Å)", "Si": "2 Pd at 2.42 Å, 3 Zn (1 at 2.43 and 2 at 2.46 Å) and 4 Ca at 3.20 Å"}, "lowest_mixture_of_other_formulas": [{"formula": "Ca2Pd4Zn13", "space_group": "R3m", "share_of_atoms": 0.447, "formation_energy_eV_per_atom": -0.43, "structure_is_from": "our own calculations"}, {"formula": "CaZnSi", "space_group": "P6_3/mmc", "share_of_atoms": 0.282, "formation_energy_eV_per_atom": -0.53, "structure_is_from": "the Materials Project"}, {"formula": "CaPd2Si2", "space_group": "I4/mmm", "share_of_atoms": 0.221, "formation_energy_eV_per_atom": -0.815, "structure_is_from": "the Materials Project"}, {"formula": "Ca5Pd6Si6", "space_group": "Im-3m", "share_of_atoms": 0.05, "formation_energy_eV_per_atom": -0.836, "structure_is_by_analogy": true}], "energy_above_that_mixture_meV_per_atom": 60}, "structure": {"cell": {"a": 4.16, "b": 4.18, "c": 10.331}, "sites": [["Ca", "2a", 0, 0, 0], ["Pd", "2b", 0, 0.5, 0.2627], ["Zn", "2a", 0, 0, 0.6149], ["Zn", "2b", 0, 0.5, 0.753], ["Si", "2a", 0, 0, 0.38]], "relaxed_in": "r²SCAN", "before_relaxation": {"source": "a calculated one from the Alexandria database", "space_group": "Imm2", "cell": {"a": 4.207, "b": 4.234, "c": 10.37}, "sites": [["Ca", "2a", 0, 0, 0], ["Pd", "2b", 0, 0.5, 0.2648], ["Zn", "2a", 0, 0, 0.6147], ["Zn", "2b", 0, 0.5, 0.7531], ["Si", "2a", 0, 0, 0.38]]}}, "notes_on_the_results": {"notes": ["The formation energy is relative to fcc Ca, fcc Pd (ferromagnetic in r²SCAN, unlike the real metal; the moments lower that metal by about 10 meV per Pd atom), hcp Zn and diamond Si.", "No lower state came from starting with parallel spins."]}, "run_times": {"relaxation_and_ground_state": ["The learned potential PET-MAD, first guess at the structure, which DFT may not use (5 atoms): 16 s on 4 vCPUs (AMD EPYC).", "r²SCAN single point, 5 runs (5 atoms): from 9 s (120 k-points, spin-polarised) to 14 s (960 k-points) on 4 vCPUs (AMD EPYC), summing to 53 s.", "r²SCAN relaxation (5 atoms, 480 k-points, 4 steps): 24 s on 4 vCPUs (AMD EPYC).", "r²SCAN relaxation (5 atoms, 960 k-points, 5 steps): 12 s on 16 vCPUs (AMD EPYC).", "r²SCAN single point with band energies (5 atoms, 480 k-points, bands at 363 k-points): 19 s on 4 vCPUs (AMD EPYC).", "Together these used 11 vCPU-minutes."]}}